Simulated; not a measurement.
{"formula": "Na2PO3F", "space_group": "P2_12_12_1", "property": "band gap under pressure", "method": {"name": "r²SCAN, from cells of slightly less and more volume with the shape and atoms relaxed, at 0 K", "program": "dft", "known_error": "In our tests of r²SCAN on nine mostly stiff crystals without moments, the gap's dE/d ln V was on average 1.0 eV from the measured one and its dE/dP 7 meV per GPa, though a soft crystal's error per GPa can be many times that."}, "notes": ["The remaining notes are on the crystal's structure and ground state.", "The gap in r²SCAN is typically 20 to 30% too narrow, by our tests."], "caution": "Some of these results are doubtful; see the notes after them.", "values": {"gap_slope_with_pressure_meV_per_GPa": 87.4, "gap_slope_with_log_volume_eV": -3.85, "least_direct_gap_slope_with_log_volume_eV": -3.78, "hydrostatic_bulk_modulus_GPa": 44.1}, "structure": {"cell": {"a": 5.39, "b": 6.883, "c": 18.934}, "sites": [["Na", "4a", 0.2194, 0.0597, 0.3098], ["Na", "4a", 0.24, 0.7759, 0.1344], ["Na", "4a", 0.2306, 0.4129, 0.4628], ["Na", "4a", 0.2449, 0.2882, 0.1226], ["P", "4a", 0.198, 0.473, 0.7899], ["P", "4a", 0.2475, 0.0254, 0.968], ["O", "4a", 0.0079, 0.0378, 0.4367], ["O", "4a", 0.0251, 0.9567, 0.9262], ["O", "4a", 0.0789, 0.9475, 0.7014], ["O", "4a", 0.1882, 0.3794, 0.3392], ["O", "4a", 0.2135, 0.5214, 0.2144], ["O", "4a", 0.2252, -0.002, 0.0467], ["F", "4a", 0.1856, 0.7314, 0.3185], ["F", "4a", 0.2429, 0.2585, 0.9589]], "relaxed_in": "r²SCAN", "starting_structure": "a calculated one from the Materials Project"}, "ground_state": {"method": "r²SCAN", "program": "dft", "energy_above_hull_meV_per_atom": 15, "band_gap_eV": 5.45, "magnetic_order": "none"}, "notes_on_the_results": {"notes": ["With 2% less and more volume (steps of 0.02 in ln V), and the shape and atoms relaxed, the pressure changes by +0.93 and −0.83 GPa, which is a bulk modulus of 44.1 GPa. Each 1% of volume changes a by 0.46%, b by 0.36% and c by 0.18%.", "The r²SCAN gap changes by +76 meV when squeezed and by −78 meV when stretched, so dE/d ln V is −3.85 eV and dE/dP is 87.4 meV per GPa.", "The least direct gap changes by +76 meV when squeezed and by −75 meV when stretched, so its dE/d ln V is −3.78 eV and its dE/dP is 85.7 meV per GPa.", "Its elastic constants didn't settle whether the structure is mechanically stable, and these results are for it with its symmetry kept."]}, "run_times": {"this_property": ["r²SCAN relaxation in a fixed cell, 6 runs (56 atoms, 60 k-points): from 80 s (2 steps) to 6.2 min (4 steps) on 16 vCPUs (Intel Xeon), summing to 19 min.", "r²SCAN single point with band energies, 3 runs (56 atoms, 16 k-points): from 44 s (bands at 25 k-points) to 68 s (bands at 32 k-points) on 16 vCPUs (Intel Xeon), summing to 2.8 min.", "Together these used 5.7 vCPU-hours."]}}